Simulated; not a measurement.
{"step": "CH2C(C)C(C)CH2O* → CH2C(C)C(C)CHO* + H*", "face": "Ru(0001)", "about": "Part of a network of reactions for the thermal atomic layer deposition of Ru on itself. The slab was cut from the crystal at rev-vdW-DF2's lattice (a = 2.711, c = 4.276 Å), and is 6.4 Å thick, with its lowest 50% of atoms held. In rev-vdW-DF2's tests of this slab with Cl, CO and an adatom, a finer k-mesh than the energies' moved an energy of adsorption by up to 0.01 eV (0.5%), a wider cell (where the site was the same) by 0.01 eV (0.6%), and more held layers by 0.07 eV (3.3%), where the percentages are of those energies' mean size.", "method": "Plane-wave PAW DFT in our DFT code. rev-vdW-DF2 made the structures and vibrations, from starts that learned potentials proposed, and r²SCAN+rVV10, optB88-vdW and RPBE are single points on those structures. optB88-vdW is close kin to rev-vdW-DF2, so their agreement shows little, and RPBE has no dispersion, so it binds large fragments too weakly. A star marks what is adsorbed. Each fragment is alone in its cell on a clean face, where a film that grows is crowded and rough. Energies are electronic, with no zero-point energy unless they say so. The slab is Ru64, with its lowest 32 atoms held, in a cell of 1.02 nm² by 22.5 Å, with a dipole correction. Its k-mesh is 2×2 shifted for structures and 3×3 shifted for energies, which are extrapolated from a Gaussian smearing of 0.2 eV. Each energy had a search for lower electronic states. rev-vdW-DF2's also tested for a magnet, and the other methods have spin only where it found one. Wavenumbers are with the slab held still, so by the reduced mass the stretch of a bond to one of its atoms is too low, by up to about half where that atom is much the lighter. Reactants and products are each at their lowest found, and apart, from runs that aren't among those timed here. Atoms count as bonded within 1.22 times the sum of their covalent radii plus 0.1 Å, and hollows of different stacking aren't told apart.", "search": "The learned potential PET-MAD began 18 scans and 40 guesses with the bonds half made, and refined the lowest, which it also tried at 24 other places. Another learned potential climbed from 32 copies of the lowest tops. DFT tried 4 of the lowest paths, and a lower one may exist. Moves between sites and conformers are taken to be faster than the step. One calculator jumped between all these structures, which is the likely cause of any warning on its trajectory's energy.", "known_errors": ["Against 15 barriers of small molecules on Ru, Rh, Ir and NiAl, derived from measurements (three are those of functionals that match molecular beams, one of them RPBE), the mean absolute error was 0.41 eV (46% of the mean size) in rev-vdW-DF2, 0.50 (55%) in r²SCAN+rVV10, 0.35 (39%) in optB88-vdW and 0.16 (18%) in RPBE. On average rev-vdW-DF2 put the 7 from the gas 0.56 eV (77%) too low, the 5 splittings on the surface 0.29 eV (31%) too low and the 3 recombinations 0.28 eV (22%) too high. In rev-vdW-DF2, 29 differences between them of over 0.2 eV (0.87 on average) were 58% off, and 86% had the right sign. So rev-vdW-DF2 missed our pass mark (0.2 eV and 25%, with differences under 50% off and 85% right in sign). RPBE met it. Trends between faces are barely tested. No measured case had a halogen, a precursor or a large ligand, or was on Mo or a silicide.", "A random 162 steps were searched again on PET-MAD alone, about three times as hard and from another seed. In rev-vdW-DF2 its top was over 0.1 eV lower (about 14% of a typical barrier) in 24, and that much higher in 11. Only 10 of the lower ones were converged saddles that lead to the products, and those were at most 0.5 eV lower.", "As a test of the program alone, VASP made r²SCAN+rVV10 single points on the same structures for 1099 steps of smaller fragments without spin. Its barriers differed from our DFT code's by a mean 0.004 eV (0.6% of their mean size), and by at most 0.03."], "outcome": "The top is a saddle that was converged on DFT's forces, with a negative curvature along its mode. DFT relaxations from its two sides gave the structures before and after it. Those could stop at 0.05 eV/Å, so either may be a shelf and no true minimum.", "top_above_the_reactants_eV": {"rev-vdW-DF2": 0.91, "r²SCAN+rVV10": 0.9, "optB88-vdW": 1.0, "RPBE": 1.03, "range": "0.13 eV, 14% of their mean size (0.10 eV without RPBE)"}, "reaction_energy_eV": {"rev-vdW-DF2": -0.28, "r²SCAN+rVV10": -0.37, "optB88-vdW": -0.18, "RPBE": -0.22, "range": "0.19 eV, 72% of their mean size (0.19 eV without RPBE)", "signs": "agree"}, "rates": {"about": "By transition-state theory, at kT/h over the highest in free energy of the top and the two sides, with no tunnelling, diffusion or count of equivalent paths. Where two fragments meet, a constant is per site, and is to be multiplied by both coverages. The adsorbate's atoms vibrate harmonically on a rigid slab, with imaginary modes and those under 50 cm⁻¹ raised to that, which understates the entropy of what is loosely bound.", "°C": [200, 300, 400], "forward": {"rev-vdW-DF2_zero_point_change_to_the_top_eV": -0.18, "rev-vdW-DF2_prefactor_over_the_top_at_300_°C_per_s": "7.2e+12", "log10_rate_constant_per_s": {"rev-vdW-DF2": [5.0, 6.4, 7.5], "r²SCAN+rVV10": [5.0, 6.5, 7.5], "optB88-vdW": [4.0, 5.6, 6.7], "RPBE": [3.7, 5.3, 6.5], "range": [1.3, 1.2, 1.0], "range_without_RPBE": [1.0, 0.9, 0.8]}}, "backward": {"rev-vdW-DF2_zero_point_change_to_the_top_eV": -0.03, "rev-vdW-DF2_prefactor_over_the_top_at_300_°C_per_s": "7.0e+12", "log10_rate_constant_per_s": {"rev-vdW-DF2": [0.5, 2.7, 4.2], "r²SCAN+rVV10": [-0.5, 1.9, 3.6], "optB88-vdW": [0.5, 2.7, 4.2], "RPBE": [-0.2, 2.1, 3.7], "range": [1.0, 0.8, 0.6], "range_without_RPBE": [1.0, 0.8, 0.6]}}}, "in_rev-vdW-DF2": {"apart": {"CH2C(C)C(C)CH2O*": "C to 3 Ru (×2); C to 1 Ru (×3); O to 2 Ru", "CH2C(C)C(C)CHO*": "C to 3 Ru (×2); C to 1 Ru (×4); O to 1 Ru", "H*": "H to 3 Ru"}, "along_the_path": {"before": {"eV_against_the_top_on_the_structures_mesh": -0.74, "parting_C8–H10_Å": 1.1, "bonded": "C to 3 Ru (×2); C to 1 Ru (×3); O to 2 Ru"}, "top": {"eV_against_the_top_on_the_structures_mesh": 0.0, "parting_C8–H10_Å": 1.59, "bonded": "C to 3 Ru (×2); C to 1 Ru (×4); H to 1 Ru; O to 2 Ru"}, "after": {"eV_against_the_top_on_the_structures_mesh": -0.69, "parting_C8–H10_Å": 2.7, "bonded": "C to 3 Ru (×2); C to 1 Ru (×4); H to 3 Ru; O to 2 Ru"}}, "at_the_top": {"bonds_to_the_slab_Å": {"C1–Ru(s)": [2.02, 2.03, 2.1], "C2–Ru(s)": [2.19], "C3–Ru(s)": [2.24], "C6–Ru(s)": [2.19], "C7–Ru(s)": [1.97, 2.01, 2.1], "C8–Ru(s)": [2.37], "H10–Ru(s)": [1.67], "O11–Ru(s)": [2.13, 2.37]}, "own_bonds_Å": {"C1–C2": 1.47, "C2–C3": 1.48, "C2–C6": 1.47, "C6–C7": 1.45, "C6–C8": 1.51, "C8–O11": 1.38}, "bader_charge_e": -1.66, "bader_charges_e": {"C1": -0.5, "C2": -0.04, "C3": -0.15, "C6": -0.06, "C7": -0.47, "C8": 0.48, "O11": -0.97}, "work_function_eV": {"clean": 5.3, "with_it": 4.87}, "d_band_centre_of_the_bonded_atoms_when_clean_eV": -1.46, "largest_move_of_a_slab_atom_Å": 0.15, "wavenumbers_cm-1": "849i 184 188 264 295 338 363 408 461 474 496 511 556 573 576 621 648 661 841 914 953 968 1031 1089 1140 1213 1221 1268 1405 1865 2939 2986 3053", "structure_Å": "C1 0.00 0.00 1.30; C2 1.28 -0.12 2.02; C3 2.08 1.11 2.21; H4 3.00 0.98 2.79; H5 1.49 1.96 2.59; C6 1.95 -1.42 1.97; C7 1.32 -2.50 1.23; C8 3.44 -1.63 2.17; H9 3.83 -1.29 3.15; H10 4.44 -0.51 1.63; O11 3.85 -2.91 1.86; Ru(s) 1.37 -0.83 -0.05; Ru(s) -0.06 1.58 0.05; Ru(s) -1.42 -0.86 0.13; Ru(s) 2.65 1.53 0.09; Ru(s) 2.76 -3.29 0.07; Ru(s) -0.11 -3.25 0.10; Ru(s) 4.05 -0.81 0.04; Ru(s) 5.35 -3.17 0.05"}}, "run_times": ["a search for a fragment's poses with the learned potential PET-MAD (75 atoms): 242 s on 16 vCPUs (AMD EPYC).", "a search for a step's saddles with the learned potential PET-MAD (75 atoms): 705 s on 16 vCPUs (AMD EPYC).", "rev-vdW-DF2 search for a saddle and its ends in our DFT code, with the learned potential PET-MAD choosing the steps, 2 runs (75 atoms): 319 to 529 s each on 16 vCPUs (AMD EPYC).", "rev-vdW-DF2 relaxation of a slab in our DFT code (64 atoms): 29 s on 16 vCPUs (AMD EPYC).", "rev-vdW-DF2 single point on a slab in our DFT code, with a search for lower electronic states, 3 runs (64 to 75 atoms): 16 to 310 s each on 16 vCPUs (AMD EPYC).", "r²SCAN+rVV10 single point on a slab in our DFT code, with a search for lower electronic states, 2 runs (64 to 75 atoms): 130 to 161 s each on 16 vCPUs (AMD EPYC).", "optB88-vdW single point on a slab in our DFT code, with a search for lower electronic states, 2 runs (64 to 75 atoms): 32 to 44 s each on 16 vCPUs (AMD EPYC).", "RPBE single point on a slab in our DFT code, with a search for lower electronic states, 2 runs (64 to 75 atoms): 24 to 36 s each on 16 vCPUs (AMD EPYC).", "searches for saddles and their ends with a learned potential, and not DFT (75 atoms): 17 s on one shared H100.", "rev-vdW-DF2 force constants of an adsorbate by finite differences in our DFT code, 2 runs (75 atoms): 300 to 672 s each on 16 vCPUs (AMD EPYC)."]}